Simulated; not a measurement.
{"formula": "ScPd2Al2", "space_group": "C2/m", "property": "optical response and colour of a metal", "method": {"name": "r²SCAN", "program": "dft", "known_error": "In our tests on 21 metals, its reflectance near 633 nm missed the measured one by 4 percentage points in the median, but by 19 to 28 in copper, TiN and AuAl₂, and in an earlier test by 38 in VN."}, "notes": ["The spectrum is that of independent particles, without local fields or spin–orbit coupling. The free electrons' damping isn't calculated, but taken as 0.1 eV. The transitions between bands are smeared by 0.1 eV, and their lifetimes, which would smooth peaks and dips, are left out.", "A reflectance is a flat surface's at normal incidence, and the colour is that of its mirror reflection in daylight. They and ε are means over polarisations. The film is free-standing and has that mean ε, and the sunlight is AM1.5G. The sphere is far smaller than the wavelength, and a value for a range is a mean over photon energy.", "The lowest plasmon is taken as the first energy at which ε₁ rises through zero with an ε₂ under 2, or under 5 if that zero is sharp. The strongest peak of energy loss can lie far higher. Over 8 eV ε₁ often grazes zero, so the plasmon can be many eV wide, and another zero could have counted. Its energy hasn't been tested against measurement."], "values": {"unscreened_plasma_energy_of_free_electrons_eV": 4.08, "least_unscreened_plasma_energy_over_polarisations_eV": 3.39, "polarisation_of_plasmon_and_onset": "in the direction in which the crystal conducts best", "lowest_plasmon_eV": 12.81, "interband_onset_eV": null, "reflectance_percent": {"450 nm": 43, "550 nm": 49, "633 nm": 52, "650 nm": 52}, "permittivity_at_633_nm": {"ε1": 0.86, "ε2": 18}, "interband_ε2": {"0.5 eV": 31, "0.75 eV": 28, "1 eV": 27, "1.25 eV": 22, "1.5 eV": 22, "2 eV": 18, "3 eV": 13, "5 eV": 8.0}, "colour_CIELAB": {"L*": 76, "a*": 0, "b*": 6, "C*": 6}, "sunlight_absorbed_by_an_opaque_piece_percent": 46, "daylight_through_a_10_nm_film_percent": 28, "width_of_hyperbolic_range_eV": 0.0, "absorption_of_a_small_sphere_in_water_um2_per_um3": {"400 to 700 nm": 16, "700 to 1350 nm": 6.0}, "mean_interband_ε2_from_800_to_2500_nm": 26}, "structure": {"cell": {"a": 8.026, "b": 4.566, "c": 4.768, "beta": 105.87}, "sites": [["Sc", "2a", 0, 0, 0], ["Pd", "4i", 0.3769, 0, 0.2132], ["Al", "4i", 0.275, 0, 0.6656]], "relaxed_in": "r²SCAN", "starting_structure": "a calculated one from the Alexandria database"}, "ground_state": {"method": "r²SCAN", "program": "dft", "energy_above_hull_meV_per_atom": 91, "magnetic_order": "none"}, "notes_on_the_results": {"notes": ["The free electrons' plasma energy is 4.08 eV (5.1 perpendicular to the ab plane, 3.6 along a and 3.4 along b). The plasmon is given for light polarised in the direction in which the crystal conducts best. That polarisation's ε₁ first rises through zero at 1.31 eV, but with an ε₂ of 20 that is too damped to count as a plasmon. The lowest zero that is sharp, or has little loss, is the plasmon at 12.81 eV.", "Up to 8 eV, the mean ε₂ of the transitions between bands has a local peak of 32 at 0.6 eV. For light polarised in the direction in which the crystal conducts best, the ε₂ of the transitions between bands is already over 1 at 0.3 eV, the lowest energy that is looked at, so no onset is given. A clear window, in which it stays under 1 just above the plasmon, is looked for only where the plasmon lies under 5 eV.", "At 633 nm, by axis, ε is −3.6 + 23i at 13° from c, −0.85 + 13i at 29° from a and 7.0 + 19i along b. Depending on the polarisation, the reflectance runs from 48 to 59%, a contrast of 11 points.", "The absorption of a small sphere of it in water has no strong, clear peak between 0.5 and 5 eV, but rises to 60 μm² per μm³ by 5 eV. The sphere's plasmon needs ε₁ near −3.5 and a small ε₂.", "From 0.58 eV to 5.32 eV, ε₁ is negative for one polarisation and positive for another. But to count as hyperbolic it has to be larger in size than ε₂ in both, and no such range is 0.05 eV wide. Within that stretch it comes nearest at 0.80 eV, where ε is −24 + 33i at 43° from c and 12 + 26i along b."]}, "run_times": {"this_property": ["r²SCAN single point with independent-particle optics (5 atoms, 768 k-points, 384-point k-mesh for the optics, 69 bands, k·p interpolation between the k-points): 51 s on 4 vCPUs (AMD EPYC)."]}}